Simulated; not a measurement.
{"formula": "YSF", "space_group": "Pnma", "property": "band gap", "method": {"name": "HSE06, without phonons or spin–orbit coupling, but for the values that name the coupling", "program": "dft", "known_error": "In our tests on crystals other than halides to which it gave 4 to 6 eV, HSE06 missed 14 measured band gaps by 0.4 eV on average, nearly always too narrow, and 28 edges of absorption by as much, either way."}, "notes": ["HSE06's band edges were sought on its k-mesh, at points where the ground state's bands lie at or near their edges, and where its own levels pointed to a narrower gap. So a place that symmetry doesn't fix is usually taken from those bands, and is only rough.", "Coordinates of k are in the reciprocal axes of the conventional cell."], "caution": "The crystal's structure or ground state is in some doubt; see the notes after the results.", "values": {"band_gap_eV": 4.17, "gap_type": "indirect", "valence_top_at": "Γ", "conduction_bottom_at": "near k = (0, 0.33, 0)", "least_direct_gap_eV": 4.49, "least_direct_gap_at": "Γ", "band_gap_with_spin_orbit_eV": 4.16}, "structure": {"cell": {"a": 11.446, "b": 4.02, "c": 5.347}, "sites": [["Y", "4c", 0.1467, 0.25, 0.0271], ["S", "4c", 0.1803, 0.25, 0.5269], ["F", "4c", 0.446, 0.25, 0.5546]], "relaxed_in": "r²SCAN", "starting_structure": "a calculated one from the Open Quantum Materials Database"}, "ground_state": {"method": "r²SCAN", "program": "dft", "energy_above_hull_meV_per_atom": 30, "band_gap_eV": 3.53, "magnetic_order": "none"}, "notes_on_the_results": {"notes": ["The gap with spin–orbit coupling is HSE06's, less the 0.01 eV that the coupling takes from the gap in r²SCAN on this structure.", "The remaining notes are on the crystal's structure and ground state.", "The crystal lies 30 meV per atom above another structure of this formula, one from the Materials Project in space group P4/nmm."]}, "run_times": {"this_property": ["HSE06 single point with band energies (12 atoms, 30 k-points, bands at 5 k-points): 13 s on 16 vCPUs (AMD EPYC).", "r²SCAN+SOC single point with band energies (12 atoms, 40 k-points, with a search for the band edges over many further k-points): 16 s on 16 vCPUs (AMD EPYC).", "Together these used 7.7 vCPU-minutes.", "Of these, the runs added for a study of the band edges with spin–orbit coupling (methods run: r²SCAN+SOC) used 4.3 vCPU-minutes.", "A calculation may also rest on runs that weren't added for it."]}}